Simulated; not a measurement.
{"formula": "PbO2", "space_group": "P4_2/mnm", "property": "surface energy and work function", "of": {"face": "(1 1 0)", "termination": "O, with Pb2O2 at 1.36 Å beneath it as cut"}, "method": {"name": "r²SCAN on a slab", "program": "dft", "known_error": "In our r²SCAN tests, work functions were 0.2 eV too low on average and up to 0.7 (37 faces of 16 crystals), and five elements' mean surface energies within 21% of measurement; compounds' are untested."}, "notes": ["The surface stress is rough: in our test on one face of a metal, it went from 0.8 to 1.9 N/m with the mesh and the thickness.", "The cut breaks 8.3 Pb–O (2.17 Å) bonds per nm², for the two new faces together.", "The slab is bare and stoichiometric. A learned potential (PET-OMat) chose its cut and starting positions, from which r²SCAN relaxed it. A reconstruction may have been missed, and no other thickness was tried.", "The values leave out spin–orbit coupling."], "caution": "Some of these results are doubtful; see the notes after them.", "values": {"surface_energy_J_per_m2": 0.81, "work_function_eV": null, "tensile_surface_stress_averaged_over_directions_N_per_m": 1.0, "outer_atoms_move_out_from_slab_middle_A": {"O": 0.09}}, "structure": {"cell": {"a": 4.985, "c": 3.405}, "sites": [["Pb", "2a", 0, 0, 0], ["O", "4f", 0.3073, 0.3073, 0]], "relaxed_in": "r²SCAN", "starting_structure": "a measured one from the Crystallography Open Database", "slab": {"atoms": 24, "thickness_A": 14.1, "surface_cell": {"a": 3.4, "b": 7.05, "gamma": 90.0}}}, "ground_state": {"method": "r²SCAN", "program": "dft", "energy_above_hull_meV_per_atom": 0, "magnetic_order": "none"}, "notes_on_the_results": {"notes": ["The crystal has next to no gap, but the slab has one of 0.25 eV, and its Fermi level is taken at the middle of that. So its levels are unreliable, and aren't given as values.", "The remaining notes are on the crystal's structure and ground state.", "The ground state's bands, in r²SCAN, touch or overlap only slightly, and that functional can close a real gap."]}, "run_times": {"this_property": ["The learned potential PET-OMat, first guess at the structure, which DFT may not use (6 atoms): 11 s on 4 vCPUs (Intel Xeon).", "The learned potential PET-OMat, screening and relaxations of candidate slabs, 3 runs (at most 112 atoms): from 25 s (1 face) to 3.7 min (13 faces) on 16 vCPUs (AMD EPYC), summing to 4.5 min.", "r²SCAN relaxation in a fixed cell, 3 runs (cell with vacuum): from 66 s (24 atoms, 66 k-points, 4 steps) to 10 min (30 atoms, 48 k-points, 14 steps) on 16 vCPUs, summing to 13 min.", "r²SCAN single point, 3 runs (cell with vacuum): from 32 s (18 atoms, 176 k-points) to 75 s (30 atoms, 99 k-points) on 16 vCPUs, summing to 2.4 min.", "r²SCAN single point, 3 runs (6 atoms): from 16 s (2,288 k-points) to 71 s (2,376 k-points) on 4 vCPUs, summing to 2.0 min.", "r²SCAN single point with band energies, 2 runs (cell with vacuum): 45 s (18 atoms, 176 k-points, bands at 37 k-points) and 45 s (24 atoms, 128 k-points, bands at 28 k-points) on 16 vCPUs (AMD EPYC).", "Together these used 5.9 vCPU-hours.", "These runs were for 3 cuts of its faces together."]}}